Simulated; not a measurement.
{"formula": "Co5B16", "space_group": "Pmma", "property": "orbital make-up of the electronic states", "method": {"name": "r²SCAN, with Löwdin's projections of the states", "program": "our DFT code", "known_error": "In our tests on 61 crystals, our DFT code and VASP agreed within 0.05 eV on a centre and 1 point on a share nine times in ten, but another choice of orbitals often changes a share by 10 to 60% of itself, and typically moves a centre by 0.1 eV, or by 0.3 for an early metal's d and 0.7 for a metal's p."}, "notes": ["Our DFT code projects the states on free atoms' orbitals, made orthogonal by Löwdin's method, and our own script averages over energy, so counts and shares are approximate.", "A shell's centre is the mean energy of the middle 80% of its filled states, over all its element's atoms, and its marks are the means around their 10% and 90% points. Its count includes its share of the bonds, so a formally empty shell has one too.", "Energies are from the Fermi level, and states are counted down to −12 eV, or −17 for B 2p. A shell may have gaps between its marks, so its centre is a mean and needn't be a level. Weight in a distant band can pull a mark far out, and the centre too.", "Densities of states are of both spins, and are converged to about 5%, except beside narrow peaks and in dips. Those at the Fermi level are averaged over about 0.1 eV, so beside a steep edge they take in its tail.", "The rest of the states lies in shells that aren't named, such as most elements' outer s, or in no orbital, as between the atoms. Most metals' empty p shells aren't projected on, so their neighbours' counts and shares take in part of that weight.", "The remaining notes are on the crystal's structure and ground state.", "r²SCAN puts the magnetic metals Cr, Fe and Co too low in energy beside many of their compounds, so one that has been made can seem unstable, most of all where that element is among its competing phases."], "values": {"filled_shells": {"Co 3d": {"electrons_per_atom": 7.8, "centre_eV": -2.66, "lower_mark_eV": -5.7, "upper_mark_eV": -0.8}, "B 2p": {"electrons_per_atom": 2.5, "centre_eV": -6.21, "lower_mark_eV": -11.8, "upper_mark_eV": -2.1}}, "states_at_the_fermi_level_per_eV_per_atom": 0.2, "mean_states_per_eV_per_atom_in_ranges_from_the_fermi_level": {"−1.5 to 0 eV": 0.43, "−0.3 to 0 eV": 0.2, "0 to 0.3 eV": 0.21, "0 to 1.5 eV": 0.25}, "shares_at_the_fermi_level_percent": {"Co 3d": 61, "B 2p": 34, "the rest": 5}, "states_at_the_fermi_level_per_eV_per_atom_of_its_element": {"Co 3d": 0.52, "B 2p": 0.09}}, "structure": {"cell": {"a": 18.946, "b": 2.92, "c": 5.426}, "sites": [["Co", "2a", 0, 0, 0], ["Co", "4i", 0.1539, 0, 0.4285], ["Co", "4j", 0.1834, 0.5, 0.0488], ["B", "2e", 0.25, 0, 0.2142], ["B", "2f", 0.25, 0.5, 0.3905], ["B", "4i", 0.0686, 0, 0.6945], ["B", "4i", 0.105, 0, 0.0169], ["B", "4i", 0.1619, 0, 0.7889], ["B", "4j", 0.009, 0.5, 0.7073], ["B", "4j", 0.0713, 0.5, 0.4933], ["B", "4j", 0.077, 0.5, 0.1778], ["B", "4j", 0.2026, 0.5, 0.668]], "relaxed_in": "r²SCAN", "starting_structure": "a calculated one from the Materials Project"}, "ground_state": {"method": "r²SCAN", "program": "our DFT code", "energy_above_hull_meV_per_atom": 30, "magnetic_order": "none"}, "notes_on_the_results": {"notes": ["Within 1.5 eV of the Fermi level the density of states, per eV and atom and averaged over about 0.1 eV, is highest (0.62) at −1.00 eV. Within 1.5 eV of the Fermi level it is lowest (0.19) at −0.15 eV."]}, "run_times": {"this_property": ["Our DFT code, r²SCAN single point with density of states (42 atoms, 252 k-points, 1,056-point k-mesh for the density of states): 92 s on 16 vCPUs (AMD EPYC)."]}}